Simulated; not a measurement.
{"material": "amorphous La₄₀Al₃₈Ge₂₂ oxide", "nominal_atomic_percent": {"Al": 14.56, "Ge": 8.43, "La": 15.33, "O": 61.69}, "how_its_cells_were_made": "The learned potential PET-MAD-S 1.6 cooled 6 melts of about 100 atoms (starting temperature 3500 to 4400 K) at 77 to 96 K/ps, with its pressure corrected to DFT's, to 45% of their starting temperature, and then to 300 K in a few ps. VASP, in r²SCAN+rVV10 without spin, then relaxed each glass's atoms and volume at 0 K. Springs kept the hot anions from pairing. So fast a quench leaves more disorder than a real glass has, and the composition may really crystallise or unmix.", "cell": "Number 3 of 6. One cell's values scatter about the glass's.", "atoms_in_the_cell": {"Al": 15, "Ge": 8, "La": 15, "O": 61}, "structure": {"method": "A learned potential's quench, last relaxed in r²SCAN+rVV10 by our DFT code.", "cubic_cell_side_angstrom": 11.296, "positions_angstrom": {"Al": [[3.16, 2.12, 4.57], [10.97, 2.66, 9.51], [9.22, 1.31, 5.17], [6.13, 6.61, 3.87], [8.52, 4.45, 10.52], [1.41, 8.11, 7.97], [4.26, 0.24, 6.56], [10.66, 8.9, 3.76], [0.6, 0.25, 3.48], [6.24, 6.0, 0.75], [6.24, 5.81, 6.99], [2.16, 10.41, 10.27], [5.73, 8.8, 0.14], [10.76, 10.34, 9.38], [5.78, 10.9, 9.06]], "Ge": [[5.83, 9.8, 3.04], [6.94, 1.92, 0.14], [0.2, 5.69, 4.45], [10.25, 8.99, 6.63], [2.37, 2.53, 10.47], [11.14, 6.77, 9.77], [3.06, 6.16, 3.29], [3.98, 3.88, 1.81]], "La": [[8.11, 8.08, 9.41], [7.09, 9.24, 6.03], [2.89, 9.1, 5.23], [4.25, 7.54, 8.87], [9.51, 4.45, 7.26], [10.24, 2.69, 2.05], [3.65, 0.43, 1.59], [9.36, 6.4, 1.81], [5.4, 3.15, 8.57], [8.55, 0.78, 8.29], [0.73, 1.32, 6.83], [8.94, 10.54, 1.05], [2.2, 4.83, 7.11], [1.17, 8.63, 1.36], [6.42, 1.53, 3.88]], "O": [[4.63, 5.2, 7.54], [10.6, 4.68, 3.36], [10.93, 0.94, 9.13], [1.97, 5.6, 4.56], [2.83, 7.46, 7.02], [9.31, 3.21, 9.44], [5.76, 8.36, 4.03], [8.54, 1.59, 0.73], [2.67, 0.81, 10.26], [9.59, 9.36, 5.03], [5.17, 9.74, 1.46], [0.72, 2.91, 10.91], [9.71, 5.86, 9.35], [0.43, 3.43, 8.11], [7.37, 10.58, 3.12], [11.18, 6.97, 0.19], [4.15, 2.88, 3.24], [5.15, 7.15, 11.26], [6.99, 6.43, 2.35], [11.09, 7.2, 3.68], [6.62, 0.85, 10.04], [2.78, 7.84, 3.02], [8.94, 7.99, 7.15], [10.96, 0.46, 2.03], [2.15, 1.09, 3.47], [5.4, 4.51, 1.13], [2.71, 5.11, 1.92], [11.0, 8.38, 8.94], [5.15, 9.55, 9.94], [2.16, 2.92, 5.76], [3.15, 3.46, 9.22], [10.88, 0.81, 4.8], [6.93, 3.43, 10.51], [2.36, 9.3, 8.92], [9.13, 10.28, 9.97], [7.12, 10.18, 8.17], [0.5, 10.15, 10.76], [4.85, 9.88, 6.37], [8.61, 2.23, 3.81], [0.63, 8.53, 6.41], [3.28, 2.7, 0.69], [9.44, 4.38, 0.73], [11.2, 5.54, 6.14], [6.84, 6.3, 5.42], [7.17, 4.42, 7.6], [4.88, 0.78, 8.11], [7.46, 8.78, 0.28], [2.54, 11.24, 6.23], [6.33, 7.33, 7.94], [4.63, 1.64, 5.52], [7.64, 5.97, 10.96], [0.88, 9.81, 3.65], [10.4, 10.5, 7.53], [1.37, 6.49, 8.93], [4.65, 10.95, 3.68], [5.83, 1.53, 1.42], [7.83, 0.41, 5.82], [4.63, 5.74, 3.84], [9.63, 2.21, 6.65], [10.06, 8.82, 2.11], [2.82, 9.87, 0.5]]}}, "density": {"method": "The volume that VASP's r²SCAN+rVV10 gave after the learned potential's quench.", "known_error": "It was 4% from the measured density (root mean square) in 45 oxide glasses and dense films.", "g_per_cm3": 4.66}, "thermal_conductivity": {"method": "Calculated by the harmonic theory of Allen and Feldman, in r²SCAN+rVV10 without spin, by our plane-wave PAW DFT code. That relaxed the cell's atoms again at its volume, to 0.003 eV/Å, and found its force constants by perturbation theory, at 500 eV and Γ. They were interpolated to 4×4×4 wavevectors, with the long-ranged forces of the Born charges. A mode's diffusivity sums its couplings to the others by the heat flux, and we gave that sum's delta function a Gaussian's standard deviation of 1.1 meV, which is four spacings of the lower half of the modes. The modes have Bose–Einstein statistics, and the structure is frozen at every temperature. Anharmonicity, the long free paths of sound waves, any electrons' heat and a film's interfaces are left out.", "known_error": "It usually reads low, and it failed its check on films. For about 55 bulk oxide glasses at room temperature, it gave a median 0.8 of the measured value, and 0.65 to 1.1 for eight in ten. About a quarter of those were measured as diffusivities, which we multiplied by our own heat capacities. For 19 oxide and nitride films the median was 0.8 too, but that range was 0.5 to 1.6, and it predicted the changes between one laboratory's films no better than assuming none. In–Zn and In–Ga–Zn oxides read 0.45 to 0.75, and no oxide of Hf or Zr could be checked. Other temperatures are nearly unchecked, and the cold values can be much lower still, as Si₃N₄'s was at 100 K.", "at_300_k_w_per_m_k": 0.706, "along_x_y_and_z_at_300_k_w_per_m_k": [0.706, 0.713, 0.699], "by_temperature_w_per_m_k": {"100 K": 0.377, "150 K": 0.508, "200 K": 0.599, "250 K": 0.661, "300 K": 0.706, "400 K": 0.762, "500 K": 0.794, "600 K": 0.814}}, "dielectric_response": {"method": "Perturbation theory in r²SCAN+rVV10 by our DFT code, on a shifted 2×2×2 mesh, with the ions' part from the harmonic modes at Γ. One soft mode can dominate that part in a cell.", "known_error": "These weren't themselves checked against measurements. In 356 oxide cells both constants were a median 2% above those of a method in VASP, whose static constant erred by about 25% against measured oxides. That one was 1.6 to 1.8 times too high for five of nine films with much La or Zr, and only 0.4 to 0.6 of the four highest measured constants, those of Nb₂O₅, SrTa₂O₆, LaLuO₃ and a bismuth borate.", "electronic_dielectric_constant": 3.3, "static_dielectric_constant": 12.9, "mean_born_charges_e": {"Al": 2.66, "Ge": 3.23, "La": 3.97, "O": -2.05}}, "run_times": ["r²SCAN+rVV10 relaxation, perturbation theory with a field and Allen–Feldman sums in our DFT code (99 atoms): 677 s on 16 vCPUs (AMD EPYC)."]}